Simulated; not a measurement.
{"formula": "CoPd3In2Se6", "space_group": "P-3m1", "property": "orbital make-up of the electronic states", "method": {"name": "r²SCAN, with Löwdin's projections of the states", "program": "our DFT code", "known_error": "In our tests on 61 crystals, our DFT code and VASP agreed within 0.05 eV on a centre and 1 point on a share nine times in ten, but another choice of orbitals often changes a share by 10 to 60% of itself, and typically moves a centre by 0.1 eV, or by 0.3 for an early metal's d and 0.7 for a metal's p."}, "notes": ["Our DFT code projects the states on free atoms' orbitals, made orthogonal by Löwdin's method, and our own script averages over energy, so counts and shares are approximate.", "A shell's centre is the mean energy of the middle 80% of its filled states, over all its element's atoms, and its marks are the means around their 10% and 90% points. Its count includes its share of the bonds, so a formally empty shell has one too.", "Energies are from the Fermi level, and states are counted down to −12 eV, or −17 for In 5s, In 5p and Se 4p. A shell may have gaps between its marks, so its centre is a mean and needn't be a level. Weight in a distant band can pull a mark far out, and the centre too.", "Densities of states are of both spins, and are converged to about 5%, except beside narrow peaks and in dips. Those at the Fermi level are averaged over about 0.1 eV, so beside a steep edge they take in its tail.", "The rest of the states lies in shells that aren't named, such as most elements' outer s, or in no orbital, as between the atoms. Most metals' empty p shells aren't projected on, so their neighbours' counts and shares take in part of that weight.", "These states are calculated without spin–orbit coupling, which would split In 5p and Se 4p."], "structure": {"cell": {"a": 7.297, "c": 5.335}, "sites": [["Co", "1a", 0, 0, 0], ["Pd", "3e", 0.5, 0, 0], ["In", "2d", "1/3", "2/3", 0.3583], ["Se", "6i", 0.1639, 0.8361, 0.7603]], "relaxed_in": "r²SCAN", "starting_structure": "a calculated one, made by putting other elements into a structure from the Materials Project or the Crystallography Open Database and relaxing it with the learned potential PET-OMat"}, "values": {"filled_shells": {"Co 3d": {"electrons_per_atom": 7.8, "centre_eV": -1.63, "lower_mark_eV": -3.8, "upper_mark_eV": -0.7}, "Pd 4d": {"electrons_per_atom": 8.9, "centre_eV": -3.78, "lower_mark_eV": -5.5, "upper_mark_eV": -2.1}, "In 5s": {"electrons_per_atom": 1.6, "centre_eV": -4.54, "lower_mark_eV": -7.0, "upper_mark_eV": -0.6}, "In 5p": {"electrons_per_atom": 1.3, "centre_eV": null, "lower_mark_eV": null, "upper_mark_eV": -1.2}, "Se 4p": {"electrons_per_atom": 4.4, "centre_eV": -3.67, "lower_mark_eV": -6.1, "upper_mark_eV": -1.3}}, "states_at_the_fermi_level_per_eV_per_atom": 0.2, "mean_states_per_eV_per_atom_in_ranges_from_the_fermi_level": {"−1.5 to 0 eV": 0.55, "−0.3 to 0 eV": 0.21, "0 to 0.3 eV": 0.25, "0 to 1.5 eV": 0.52}, "shares_at_the_fermi_level_percent": {"Se 4p": 33, "In 5s": 21, "Co 3d": 18, "Pd 4d": 14, "In 5p": 8, "the rest": 7}, "states_at_the_fermi_level_per_eV_per_atom_of_its_element": {"Co 3d": 0.43, "Pd 4d": 0.11, "In 5s": 0.26, "In 5p": 0.095, "Se 4p": 0.13}}, "ground_state": {"method": "r²SCAN", "program": "our DFT code", "energy_above_hull_meV_per_atom": 58, "magnetic_order": "none"}, "notes_on_the_results": {"notes": ["Part of In 5p lies far down, among the s bands, which pull its lower mark down to −14.0 eV, and can pull its centre too, which comes out at −4.91 eV, so neither is given as a value.", "Within 1.5 eV of the Fermi level the density of states, per eV and atom and averaged over about 0.1 eV, is highest (1.09) at −1.10 eV. Within 1.5 eV of the Fermi level it is lowest (0.14) at −0.40 eV."]}, "run_times": {"this_property": ["Our DFT code, r²SCAN single point with density of states (12 atoms, 252 k-points, 1,452-point k-mesh for the density of states): 28 s on 16 vCPUs (Intel Xeon)."]}}